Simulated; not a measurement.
{"formula": "SrCaN4", "space_group": "C2", "property": "relaxed structure and formation energy", "method": {"name": "r²SCAN", "program": "dft", "known_error": "On compounds other than oxides and halides in our tests, it missed measured formation enthalpies by 0.06 eV per atom and volumes by 1.6% on average. Its competing phases and elements may have used one too. Put on one zero, their energies agreed within 0.13 meV per atom in nine of ten, but about one magnetic run in fifty ended in another state."}, "notes": ["A learned potential took the relaxation's first steps, and DFT finished it. No distortion of lower symmetry was looked for, except any that an order of spins or orbitals brings, so the crystal may be unstable against one.", "The hull is built from a list of measured and predicted phases of these elements, in the same method. Most of those were relaxed by a learned potential and then loosely by DFT, which in a few left the potential's cell as it was.", "The states at the Fermi level are averaged over about 0.1 eV.", "A label such as N1 counts that element's sites, in the structure's order.", "The formation energy is relative to fcc Sr (ferromagnetic in r²SCAN, unlike the real metal; the moments lower that metal by about 8 meV per Sr atom), fcc Ca and N₂ molecules.", "Our list of phases has no other structure of this formula, so none was compared."], "caution": "Some of these results are doubtful; see the notes after them.", "values": {"formation_energy_eV_per_atom": -0.624, "energy_above_hull_meV_per_atom": 27, "cohesive_energy_eV_per_atom": 4.46, "band_gap_eV": 0.0, "states_at_fermi_level_per_eV_per_atom": 0.26, "unenhanced_sommerfeld_coefficient_mJ_per_K2_per_mol_of_atoms": 0.61, "density_g_per_cm3": 3.59, "volume_Å3_per_atom": 14.15, "magnetic_order": "antiferromagnetic", "kind_of_order_is_decided_in_this_method": true, "net_moment_μB_per_formula_unit": 0.0, "dimensions_of_bonding": 3, "is_polar": true, "nearest_neighbours_Å": {"N–N": 1.24, "Ca–N": 2.33, "Sr–N": 2.46}, "neighbours": {"Sr": "10 N at 2.46 to 2.84 Å", "Ca": "10 N at 2.33 to 2.79 Å", "N1": "1 N at 1.24 Å, 3 Ca (1 at 2.33, 1 at 2.56 and 1 at 2.79 Å) and 2 Sr at 2.80 and 2.84 Å", "N2": "1 N at 1.24 Å, 3 Sr (1 at 2.46, 1 at 2.67 and 1 at 2.81 Å) and 2 Ca at 2.68 and 2.72 Å"}, "shortest_distances_of_other_pairs_Å": {"Sr–Ca": 3.71, "Sr–Sr": 3.81, "Ca–Ca": 3.81}, "lowest_mixture_of_other_formulas": [{"formula": "CaN2", "space_group": "I4/mmm", "share_of_atoms": 0.5, "formation_energy_eV_per_atom": -0.648, "structure_is_from": "the Materials Project"}, {"formula": "SrN2", "space_group": "I4/mmm", "share_of_atoms": 0.5, "formation_energy_eV_per_atom": -0.654, "structure_is_from": "the Materials Project"}], "energy_above_that_mixture_meV_per_atom": 27}, "structure": {"cell": {"a": 6.417, "b": 4.1, "c": 6.689, "beta": 105.2}, "sites": [["Sr", "2a", 0, 0, 0], ["Ca", "2b", 0, 0.6057, 0.5], ["N", "4c", 0.1999, 0.1756, 0.6834], ["N", "4c", 0.2022, 0.4455, 0.2113]], "relaxed_in": "r²SCAN", "before_relaxation": {"source": "a calculated one from the Open Quantum Materials Database", "space_group": "C2", "cell": {"a": 6.376, "b": 4.004, "c": 6.632, "beta": 103.89}, "sites": [["Sr", "2a", 0, 0, 0], ["Ca", "2b", 0, 0.6088, 0.5], ["N", "4c", 0.1967, 0.1788, 0.6847], ["N", "4c", 0.2005, 0.4463, 0.2108]]}}, "notes_on_the_results": {"notes": ["Through its 10 N, Sr shares faces with 4 Sr and 2 Ca, and edges with 2 Sr and 8 Ca. Through its 10 N, Ca shares faces with 2 Sr and 4 Ca, and edges with 8 Sr and 2 Ca.", "The relaxed crystal is itself among the listed phases, one from OQMD.", "Only some starts reach its moments, and DFT often gives such a metal moments that the real one lacks, so this one's may not be real.", "Its electrons could fill whole bands, but these overlap the next by at least 1.21 eV."]}, "run_times": {"relaxation_and_ground_state": ["The learned potential PET-MAD, first guess at the structure, which DFT may not use (6 atoms): 11 s on 4 vCPUs (Intel Xeon).", "r²SCAN single point, 9 runs (6 atoms): from 11 s (108 k-points, spin-polarised) to 27 s (405 k-points, spin-polarised, light settings) on 4 vCPUs (AMD EPYC), summing to 2.5 min.", "r²SCAN single point, 9 runs (spin-polarised): from 8 s (12 atoms, 243 k-points, light settings) to 24 s (12 atoms, 588 k-points) on 16 vCPUs (AMD EPYC), summing to 2.4 min.", "r²SCAN relaxation, 4 runs: from 17 s (6 atoms, 1,014 k-points, 5 steps) to 25 s (12 atoms, 240 k-points, spin-polarised, 6 steps) on 16 vCPUs (AMD EPYC), summing to 82 s.", "r²SCAN single point with band energies (12 atoms, 588 k-points, bands at 366 k-points, spin-polarised): 58 s on 16 vCPUs (AMD EPYC).", "Together these used 86 vCPU-minutes."]}}